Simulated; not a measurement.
{"formula": "Ti3Mo", "space_group": "Fm-3m", "property": "optical response and colour of a metal", "method": {"name": "r²SCAN", "program": "dft", "known_error": "In our tests on 21 metals, its reflectance near 633 nm missed the measured one by 4 percentage points in the median, but by 19 to 28 in copper, TiN and AuAl₂, and in an earlier test by 38 in VN."}, "notes": ["The spectrum is that of independent particles, without local fields or spin–orbit coupling. The free electrons' damping isn't calculated, but taken as 0.1 eV. The transitions between bands are smeared by 0.1 eV, and their lifetimes, which would smooth peaks and dips, are left out.", "A reflectance is a flat surface's at normal incidence, and the colour is that of its mirror reflection in daylight. They and ε are means over polarisations. The film is free-standing and has that mean ε, and the sunlight is AM1.5G. The sphere is far smaller than the wavelength, and a value for a range is a mean over photon energy. The dip is the lowest clear local minimum from 390 to 750 nm, and its place is only rough.", "These are the figures of the magnetic order that is given, and can change much with that order. The plasma energy and colour can be far off if the moments are false.", "The lowest plasmon is taken as the first energy at which ε₁ rises through zero with an ε₂ under 2, or under 5 if that zero is sharp. The strongest peak of energy loss can lie far higher. Over 8 eV ε₁ often grazes zero, so the plasmon can be many eV wide, and another zero could have counted. Its energy hasn't been tested against measurement.", "The remaining notes are on the crystal's structure and ground state.", "r²SCAN can give a metal moments that are too large, or that the real one lacks, and can choose the wrong order."], "caution": "The crystal's structure or ground state is in some doubt; see the notes after the results.", "structure": {"cell": {"a": 6.419}, "sites": [["Ti", "4a", 0, 0, 0], ["Ti", "8c", 0.25, 0.25, 0.25], ["Mo", "4b", 0.5, 0.5, 0.5]], "relaxed_in": "r²SCAN", "starting_structure": "a calculated one from the Open Quantum Materials Database"}, "values": {"unscreened_plasma_energy_of_free_electrons_eV": 6.01, "lowest_plasmon_eV": 9.8, "interband_onset_eV": null, "reflectance_percent": {"450 nm": 48, "550 nm": 52, "633 nm": 53, "650 nm": 54}, "permittivity_at_633_nm": {"ε1": -0.56, "ε2": 19}, "dip_in_reflectance": {"wavelength_nm": 410, "reflectance_percent": 47}, "interband_ε2": {"0.5 eV": 28, "0.75 eV": 16, "1 eV": 22, "1.25 eV": 30, "1.5 eV": 26, "2 eV": 18, "3 eV": 16, "5 eV": 9.3}, "plasmonic_quality_−ε1/ε2_at_633_nm": 0.03, "colour_CIELAB": {"L*": 77, "a*": -1, "b*": 3, "C*": 3}, "sunlight_absorbed_by_an_opaque_piece_percent": 40, "daylight_through_a_10_nm_film_percent": 24, "absorption_of_a_small_sphere_in_water_um2_per_um3": {"400 to 700 nm": 14, "700 to 1350 nm": 5.3}, "mean_interband_ε2_from_800_to_2500_nm": 23}, "ground_state": {"method": "r²SCAN", "program": "dft", "energy_above_hull_meV_per_atom": 57, "magnetic_order": "ferrimagnetic"}, "notes_on_the_results": {"notes": ["The mean ε₁ first rises through zero at 2.01 eV, but with an ε₂ of 19 that is too damped to count as a plasmon. The lowest zero that is sharp, or has little loss, is the plasmon at 9.80 eV.", "Up to 8 eV, the mean ε₂ of the transitions between bands has local peaks of 30 at 1.2 eV, 25 at 3.8 eV and 4.5 at 7.1 eV. It is already over 1 at 0.3 eV, the lowest energy that is looked at, so no onset is given. A clear window, in which it stays under 1 just above the plasmon, is looked for only where the plasmon lies under 5 eV.", "The absorption of a small sphere of it in water has no strong, clear peak between 0.5 and 5 eV, but rises to 38 μm² per μm³ by 5 eV. The sphere's plasmon needs ε₁ near −3.5 and a small ε₂.", "The remaining notes are on the crystal's structure and ground state.", "Another structure of this formula, one built by analogy with a form of Zr₃Mo, in space group Immm, lies 37 meV per atom below the crystal."]}, "run_times": {"this_property": ["r²SCAN single point with independent-particle optics (4 atoms, 15×15×15 k-mesh, 69 bands, k·p interpolation between the k-points, spin-polarised): 97 s on 4 vCPUs (Intel Xeon)."]}}